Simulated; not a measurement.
{"what": "the O 1s and Al 2p XPS lines at a defect", "defect": "interstitial H", "place": "3.2 Å into the amorphous Al₂O₃ from interface 1, amorphous In₃GaZn₂O₈ under amorphous Al₂O₃", "stack": "amorphous Al₂O₃ on amorphous In₃GaZn₂O₈", "model": "The clean cell has 270 atoms and is 11.0 × 11.0 Å in the plane. It repeats 15 Å of amorphous In₃GaZn₂O₈ and 12 Å of amorphous Al₂O₃, with no vacuum. The periodic stack has 15 Å of amorphous In₃GaZn₂O₈ and 12 Å of amorphous Al₂O₃, with two abrupt interfaces and no hydrogen. Both glasses were melted and quenched together, with walls to keep their cations from mixing, on the learned potential NEP89, and then annealed on the learned potential PET-MAD, while a restraint kept the layers from polarising along the normal. This one was chosen from 8 that r²SCAN relaxed, by their energies, gaps, built-in fields and odd coordinations. It was quenched as InGaZnO₄, and In then replaced half of the Ga, evenly in depth and on the sites with more neighbours. r²SCAN aged it by keeping whichever of 882 local disturbances lowered it, and relaxed its atoms and its period at a fixed area. The glass rearranged on that replacement, with atoms moving by up to 2.1 Å, so a site may have other neighbours than in the InGaZnO₄ stack. It is one model of many possible local structures.", "method": "XPS binding energies by ΔSCF in VASP 6.6.1, with plane waves to 420 eV and PAW potentials, in the screened hybrid HSE06, the meta-GGA r²SCAN and the GGA PBEsol, each self-consistent. A binding energy is the total energy with one core electron taken from one atom, less the ground state's, with the atoms held. The valence electrons relax about the hole. The hole is spherical and has no spin, and the other core electrons are frozen, so there are no multiplets, spin–orbit splittings, satellites or widths. The structures were relaxed beforehand in our DFT code's HSE06. The runs have the one k-point (¼, ¼, ¼). The electron leaves the cell, and the hole's periodic images are removed by this study's own solution of Komsa and Pasquarello's model, with the layers' calculated optical permittivities. That leaves a lone hole at its nearest interface, with the thick layer on each side going on for ever, and with any layer of under 8.5 Å between them as it is. No layer has free carriers. The defect has the lowest form that a search found near its site, from starts that were built by rule or proposed by learned potentials. It's named as it was built, and its bonds show what it became. Only a few of the added and near atoms have a hole. Most near ones were picked for a bond to an added atom or for the largest change of their potential in our DFT code, so they aren't typical. Each charge has the spin that a search for lower electronic states found in our DFT code, and keeps it with the hole. Of the charges that stayed at the defect, those given are up to three that HSE06 has lowest as the Fermi level crosses the upper half of the gap of amorphous In₃GaZn₂O₈, with the one at its top, and the neutral one of a bare O vacancy. None under −4 was tried, and those over +4 only for some impurities and added protons. The defect's own images are removed by that model too, with static permittivities, and its cell is lined up with the clean stack at the far atoms. The PAW files are Al_GW, Ga_d, H, In_d, O and Zn. VASP's warning from BRMIX comes once, as a charged cell's run starts from neutral atoms' densities, and is harmless there. Where mixing didn't settle, a run went on by direct minimisation, and any error from FEXCP is that first try's.", "known_errors": "Against measurements, this study's HSE06 values (r²SCAN's at metals) were off on average by 0.32 eV (28.4%) in 55 shifts of atoms at interfaces or defects (with the right sign in 50 of the 51 of 0.3 eV or more), 0.33 eV (12.1%) in 16 shifts between layers (with the right sign in 16 of the 16 of 0.3 eV or more) and 0.42 eV (42% of a typical shift of 1 eV) in 38 lines counted from another element's or from a metal's Fermi level. Our marks are 25% with nine right signs in ten for each of the first two groups, and 0.5 eV for the third. By those, the first misses. Without GeO₂'s values, whose miss led us to change Ge's PAW file, the first group was 0.29 eV (26.6%) off, and the first misses. 49 more measured values have no calculated one. A measured peak's assignment to a bonding is itself often inferred, and some were measured on another shell, as Ga's and Ge's 3d. Of the shifts in the first two groups, O's 12 were 0.50 eV (32.1%) off. As a test of the frozen core, HSE06's shifts between gas molecules were set against all-electron ΔSCF in PySCF: O 1s was, on average over 15 shifts, 0.02 eV (1%) off; Al 2p was, on average over 2 shifts, 0.15 eV (12%) off. In r²SCAN, a cell of twice the area moved six shifts in three clean stacks by up to 0.04 eV (4% of a shift of 1 eV), and a 4 × 4 mesh of k-points by up to 0.01. A shift between two layers includes this model's interface dipole. Its error can only be judged from the band offsets, which have the functional's own error too. Over this study's defects the size checks average 0.02, 0.03 and 0.07 eV at charges 0, ±1 and ±2 (about 9, 3 and 6% of the initial-state changes), though far-reaching forms have none. At ±3 and ±4, where few have one, the correction for the defect's images averages 0.4 eV (25%). No higher charge has one, so those are the least sure. ", "notes": ["With the defect in charge +1, 5 bonds beyond the defect's own atoms have formed or broken, so the changes include a rearrangement of the stack."], "conventions": "A shift is positive where the binding energy is higher, and counts from a layer's mean line in the clean stack: O 1s from that of the amorphous In₃GaZn₂O₈ and O 1s and Al 2p from that of the amorphous Al₂O₃. A mean line is that of the layer's regular inner atoms, with their mean initial state and the mean screening of up to three of them. A shift's initial-state part is that of the core's Kohn–Sham level in the ground state, and its final-state part is the rest, which comes from how the hole is screened. Where both layers have an element, each atom's shift counts from the layer in which it lies. No shift between the two layers is given, since this model's interface dipole is probably far from a real stack's. Each binding energy is calculated as a difference from the same line in a gas, and put on an absolute scale by the measured O 1s at 539.9 eV in H₂O (as given in Huang, J. Chem. Theory Comput., 20, 7990, 2024) and Al 2p at 79.33 eV in Al(C₅H₇O₂)₃ (as given in Schaaf, Lawrence Berkeley Laboratory preprint LBL-4176, 1975, on an old scale that is probably about 0.2 eV low). A shift uses no measured value. The valence edge of amorphous In₃GaZn₂O₈ is its bulk's, at the layer's middle in the clean stack, in each functional's own bands, and a crystal's includes spin–orbit coupling. Its distance from this cell's last filled level is our DFT code's, with r²SCAN's for PBEsol. A measurement from the Fermi level is higher by that level's height over the edge. An IAO charge is an atom's charge in our DFT code's intrinsic atomic orbitals, in HSE06, without the hole. Atoms keep their numbers in the clean stack. A depth counts from the plane that divides two layers, which an interface's own atoms can lie on either side of. Interface 1 is amorphous In₃GaZn₂O₈ under amorphous Al₂O₃. Interface 2 is amorphous In₃GaZn₂O₈ over amorphous Al₂O₃. Added atoms follow the last. A change is an atom's binding energy with the defect, less its own in the clean stack. Places in Å count from the defect's centre, with z across the layers. A size check is what a cell of twice the area, relaxed again, would add to a line's initial-state part, going by the potential at that atom in our DFT code's HSE06. The values don't include it.", "mean_lines_of_the_clean_stack": [{"line": "O 1s", "layer": "amorphous In₃GaZn₂O₈", "inner_atoms": 47, "of_which_a_hole_counts_in_the_mean": 3, "shift_eV": "the zero", "O 1s binding energy from the valence edge of amorphous In₃GaZn₂O₈, eV": {"HSE06": 527.79, "r²SCAN": 528.61, "PBEsol": 528.94}, "standard_deviation_of_their_initial_state_shifts_in_PBEsol_eV": 0.36, "slope_of_the_layer's_initial_state_shifts_along_z_in_PBEsol_eV_per_nm": 0.07, "part of the line that is screening by the other layers, in the continuum model, eV": 0.03}, {"line": "Al 2p", "layer": "amorphous Al₂O₃", "inner_atoms": 25, "of_which_a_hole_counts_in_the_mean": 3, "shift_eV": "the zero", "Al 2p binding energy on a scale that puts the mean O 1s line of the amorphous Al₂O₃ at 531 eV, eV": {"HSE06": 74.49, "r²SCAN": 74.42, "PBEsol": 74.34}, "standard_deviation_of_their_initial_state_shifts_in_PBEsol_eV": 0.36, "slope_of_the_layer's_initial_state_shifts_along_z_in_PBEsol_eV_per_nm": 0.36, "part of the line that is screening by the other layers, in the continuum model, eV": -0.06}, {"line": "O 1s", "layer": "amorphous Al₂O₃", "inner_atoms": 37, "of_which_a_hole_counts_in_the_mean": 3, "shift_eV": "the zero", "standard_deviation_of_their_initial_state_shifts_in_PBEsol_eV": 0.4, "slope_of_the_layer's_initial_state_shifts_along_z_in_PBEsol_eV_per_nm": 0.36, "part of the line that is screening by the other layers, in the continuum model, eV": -0.06}], "the_same_atoms_in_the_clean_stack": [{"atom": "O239", "place": "4.8 Å into the amorphous Al₂O₃ from interface 1", "bonds_angstrom": {"Al176": 1.787, "Al189": 1.788, "Al156": 1.827}, "bond_angles_degrees": [96, 106, 156], "iao_charge": -0.93, "O 1s shift, eV": {"HSE06": -1.04, "r²SCAN": -1.02, "PBEsol": -0.98}, "parts_of_PBEsol's_shift_eV": {"initial_state": -1.05, "final_state": 0.07}}, {"atom": "Al189", "place": "5.3 Å into the amorphous Al₂O₃ from interface 1", "bonds_angstrom": {"O207": 1.78, "O239": 1.788, "O213": 1.842, "O196": 1.854, "O66": 1.908}, "iao_charge": 1.33, "Al 2p shift, eV": {"HSE06": -0.79, "r²SCAN": -0.76, "PBEsol": -0.73}, "parts_of_PBEsol's_shift_eV": {"initial_state": -0.81, "final_state": 0.08}}], "with_the_defect": [{"charge": "+1", "net_spin_moment_mu_B": 0, "Fermi levels at which our DFT code's HSE06 has it lowest of the charges that stayed at the defect, in eV over the valence edge of amorphous In₃GaZn₂O₈ where that layer comes nearest, in a gap of 2.26 eV": [0.0, 2.26], "place": "3.6 Å into the amorphous Al₂O₃ from interface 1", "new_bonds_angstrom": {"Ga11–O264": 2.21, "Zn44–O104": 2.2, "O134–Al171": 2.04, "O239–H271": 0.97}, "broken_bonds_angstrom": {"Zn44–O264": 2.53, "O134–Al179": 2.62}, "atoms_with_a_hole": [{"atom": "O239", "which": "bonded to the added H", "place": "4.6 Å into the amorphous Al₂O₃ from interface 1", "bonds_angstrom": {"H271": 0.97, "Al189": 1.906, "Al176": 1.931, "Al156": 1.994}, "iao_charge": -0.73, "O 1s shift, eV": {"HSE06": 2.32, "r²SCAN": 2.31, "PBEsol": 2.16}, "parts_of_PBEsol's_shift_eV": {"initial_state": 1.73, "final_state": 0.43}, "change_eV": {"HSE06": 3.36, "r²SCAN": 3.33, "PBEsol": 3.13}, "parts_of_PBEsol's_change_eV": {"initial_state": 2.79, "final_state": 0.34}, "size_check_eV": 0.06}, {"atom": "Al189", "which": "2.3 Å from the defect's centre", "place": "5.3 Å into the amorphous Al₂O₃ from interface 1", "bonds_angstrom": {"O207": 1.745, "O213": 1.798, "O196": 1.832, "O239": 1.906, "O66": 1.912}, "iao_charge": 1.34, "Al 2p shift, eV": {"HSE06": 0.11, "r²SCAN": 0.12, "PBEsol": 0.09}, "parts_of_PBEsol's_shift_eV": {"initial_state": 0.02, "final_state": 0.07}, "change_eV": {"HSE06": 0.89, "r²SCAN": 0.88, "PBEsol": 0.82}, "parts_of_PBEsol's_change_eV": {"initial_state": 0.83, "final_state": -0.01}, "size_check_eV": 0.04}], "near_atoms_angstrom": {"H271": [0.0, 0.0, 0.0], "O239": [0.21, -0.11, 0.94], "O210": [-1.87, -0.72, -0.65], "O82": [0.93, -1.64, -1.18], "Al176": [1.36, -1.65, 0.79], "Al189": [-0.2, 1.6, 1.68], "Al156": [-1.45, -0.95, 1.65], "O228": [-0.53, -2.4, 0.87], "O66": [1.48, 2.05, 0.89], "O196": [-1.87, 0.85, 1.75], "Al171": [-1.0, -2.32, -1.03], "O113": [-0.6, 1.27, -2.36], "O202": [2.76, -0.64, 0.22], "Al182": [-1.85, -0.02, -2.31], "O254": [2.12, 0.91, -2.01], "Al153": [2.63, -0.77, -1.55], "Al163": [2.9, 1.03, 0.69]}, "PBEsol's initial-state changes of the near atoms' lines, with no hole, eV": {"O239 1s": 2.79, "O210 1s": 0.33, "O82 1s": 0.34, "Al176 2p": 0.7, "Al189 2p": 0.83, "Al156 2p": 0.8, "O228 1s": 0.37, "O66 1s": 0.41, "O196 1s": 0.62, "Al171 2p": 0.29, "O113 1s": 0.28, "O202 1s": 0.36, "Al182 2p": 0.44, "O254 1s": 0.24, "Al153 2p": 0.23, "Al163 2p": 0.36}}], "agreement_of_the_functionals_on_the_changes": {"margin": 0.1, "all methods": {"on_each_atom's_sign": {"agree": 2, "disagree": 0}, "on_each_pair's_order": {"agree": 1, "disagree": 0}}, "r²SCAN against HSE06": {"on_each_atom's_sign": {"agree": 2, "disagree": 0}, "on_each_pair's_order": {"agree": 1, "disagree": 0}, "mean_difference": -0.02, "mean_absolute_difference_as_percent_of_the_mean_size": 0.9, "mean_absolute_difference_in_changes_between_atoms_as_percent_of_their_mean_size": 0.8}, "PBEsol against HSE06": {"on_each_atom's_sign": {"agree": 2, "disagree": 0}, "on_each_pair's_order": {"agree": 1, "disagree": 0}, "mean_difference": -0.15, "mean_absolute_difference_as_percent_of_the_mean_size": 7.1, "mean_absolute_difference_in_changes_between_atoms_as_percent_of_their_mean_size": 6.5}}, "median minutes for one hole on 32 CPUs, with each functional starting from the last one's orbitals": {"PBEsol": 5.4, "r²SCAN": 5.5, "HSE06": 56.4}, "run_times": ["single points of the ground state in VASP, in PBEsol, then r²SCAN, then HSE06, 2 runs (270 to 271 atoms): 5,388 to 5,458 s each on 32 vCPUs (AMD EPYC).", "single points with a core hole in VASP, in PBEsol, then r²SCAN, then HSE06, 13 runs (270 to 271 atoms): 2,311 to 5,207 s each on 32 vCPUs (AMD EPYC, Intel Xeon)."]}